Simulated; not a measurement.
{"material": "amorphous SiO₂/largely crystalline HfO₂ with an oxide layer of 50% Gd and 50% Y", "family": "dipole layers between amorphous silica and largely crystalline hafnia", "design": {"dopant": "Y", "codopant": "Gd", "share": 50}, "added_cations_1e14_per_cm2": {"Gd": 3.63, "Y": 3.63}, "method": "Learned potentials made this structure. NEP89 quenched the two films, and PET-MAD relaxed them, and then, with every mass set to 25 u, melted the middle of the stack at 5000 K, held it at 3200 K for 4.5 ps, cooled it to 1400 K in 9 ps and then to 100 K, and relaxed it. r²SCAN in VASP at 420 eV (PAW, Γ point, dipole correction) then relaxed it for up to 12 steps, towards 0.12 eV/Å. Atoms tagged 0 stayed where the potentials put them, and those tagged 2 moved as one body. A threshold shift is the vacuum step of a blank, which is the same stack with a layer of HfO₂, less this stack's. The learned potential is poor for open 4f shells, so it melted Y in place of Gd, and only the DFT relaxation tells the two apart. There Gd is trivalent, with its 4f electrons held in the core, so their levels are left out of the gap. Our DFT code has no PAW file of Eu, Gd or Yb with 4f in the core, so VASP calculated these cells. The undoped ones are our DFT code's.", "check_against_measurements": "This method missed its check: for six elements, differences between mean shifts were 0.32 V off, where 0.25 was allowed and predicting no change gives 0.44. That supports a large change's direction, and not its size. The other quantities are unchecked. Measured with Gd alone, in other stacks: about −0.35 V from a cap of unknown dose, though +0.11 V without the gate's silicon overlayer (Caraveo-Frescas et al., Applied Physics Letters, 2012). Measured with Y alone, in other stacks: −0.14 V for 0.1 nm of its oxide, and −0.22 V for 0.7 nm (Zheng et al., IEEE Transactions on Electron Devices, 2022).", "limits": "There is no silicon channel, gate metal or fixed charge, and the layer was put at the interface by hand. The potentials have no explicit long-range electrostatics. PET-MAD's energies favour large dipoles more than r²SCAN's do, so it probably exaggerates differences between layers. The slab's free faces can set its gap. The melt's height is fixed by an assumed volume for each oxide, which the added thickness mostly repeats.", "note": "This is one small glass. Its step scatters from glass to glass by 0.6 to 1.2 V, depending on the layer, so only the mean of many is a prediction. A state's shares are of its weight inside VASP's PAW spheres, and another division would give other shares.", "zero_of_the_shifts": "The blank only adds HfO₂ to HfO₂, which should shift nothing, yet its vacuum step lies 0.26 ± 0.05 V from that of the stack with no layer, for an unknown cause. So the zero of these shifts is unsure by about that much, and those from the blank were mostly more negative than the measured ones.", "threshold_shift_of_all_cells_V": {"mean": -0.5, "standard_error": 0.072, "cells": 128, "mean_from_the_stack_with_no_layer": -0.236}, "r2SCAN": {"vacuum_step_hafnia_less_silica_eV": -1.592, "slab_gap_eV": 4.113, "highest_filled_state_shares": {"O": 0.88, "Si": 0.0, "Hf": 0.04, "Gd": 0.05, "Y": 0.02}, "lowest_empty_state_shares": {"O": 0.15, "Si": 0.0, "Hf": 0.85, "Gd": 0.0, "Y": 0.0}, "threshold_shift_V": -0.266, "largest_force_left_eV_per_angstrom": 0.442, "dopants": {"Gd": {"effective_coordination_number": 4.73, "oxygen_bond_angstrom": 2.245, "share_of_its_oxygens_on_Si": 0.29, "share_of_its_oxygens_on_Hf": 0.65}, "Y": {"effective_coordination_number": 5.43, "oxygen_bond_angstrom": 2.285, "share_of_its_oxygens_on_Si": 0.32, "share_of_its_oxygens_on_Hf": 0.58}}, "Si_O_Si_bridges": 43, "oxygens_on_one_Si": 10, "O_O_bonds": 0}, "structure_from_the_learned_potentials": {"cell_angstrom": [10.5, 10.5, 30.0], "elements": "O O Si O Si O O O O O Si Si O O O O O O O Si O O Si O O O O O Si O O O O Si O Si O Si O O Si O O O Si O O O Si O Si Si Si Si Si O O O O O O O O O Si Si Si Si O Si O Si Hf O O O Hf Hf O O O O O O Hf Hf O O O O O O O O O O O O O O O Hf Hf O O Hf Hf O O Hf Hf O O O Hf O O Hf Hf Hf O Hf O O O O O Hf O O Hf Hf O Hf O O O O Hf Hf O O Hf Hf O Gd O Gd Y O O O Y O O O O O Y O Y Gd O Gd", "tags": "00010011011110000011101100110101000001010110010010111111110011111000000011221221212122212111122122222211211112222122112211212112221121111212111211111111111111111111", "positions_angstrom": [[3.497, 2.172, 6.582], [4.709, 10.22, 8.909], [0.591, 2.062, 8.944], [7.488, 2.586, 9.594], [2.102, 1.363, 6.592], [1.678, 7.81, 5.484], [0.648, 2.147, 10.558], [3.552, 3.882, 12.412], [9.574, 1.588, 8.6], [8.628, 0.523, 10.83], [6.969, 4.018, 10.035], [9.496, 5.229, 11.647], [5.711, 3.87, 11.017], [1.025, 2.388, 5.927], [9.637, 4.157, 6.675], [4.038, 8.484, 6.136], [7.383, 0.137, 8.551], [5.687, 0.768, 6.742], [4.62, 8.376, 11.032], [4.787, 4.879, 11.893], [10.313, 5.976, 10.474], [10.448, 8.305, 9.217], [4.76, 1.013, 9.943], [9.147, 6.473, 12.705], [1.365, 6.654, 7.865], [8.922, 6.267, 8.296], [8.337, 7.716, 10.576], [2.288, 7.72, 10.136], [2.509, 8.99, 6.242], [4.599, 7.55, 15.189], [2.26, 10.498, 5.717], [3.49, 1.514, 10.888], [4.19, 7.248, 8.513], [8.236, 1.189, 9.419], [9.948, 6.637, 5.949], [6.011, 10.142, 7.883], [7.526, 5.428, 6.255], [3.875, 7.324, 10.125], [5.747, 3.474, 6.657], [5.623, 10.311, 14.813], [4.978, 2.168, 7.196], [9.858, 1.458, 12.865], [8.154, 4.639, 10.994], [4.911, 2.234, 8.84], [9.001, 5.64, 6.804], [9.13, 9.299, 12.684], [5.216, 6.1, 6.617], [1.629, 1.094, 8.14], [0.448, 2.406, 12.128], [0.963, 3.523, 8.304], [8.364, 7.88, 12.211], [9.468, 7.076, 9.577], [6.006, 1.256, 14.193], [3.453, 2.244, 12.341], [3.278, 6.751, 15.74], [4.052, 5.87, 10.838], [5.548, 5.454, 13.147], [1.882, 2.136, 12.837], [6.573, 4.87, 8.71], [2.074, 9.091, 7.795], [7.302, 0.753, 13.202], [5.859, 0.566, 10.999], [7.906, 7.823, 15.797], [4.619, 1.546, 13.27], [8.7, 0.388, 12.424], [6.244, 4.941, 7.103], [4.938, 7.596, 7.145], [1.471, 7.997, 8.79], [6.199, 8.6, 7.417], [1.042, 6.544, 6.266], [1.518, 5.007, 5.982], [0.704, 3.779, 6.702], [9.858, 9.1, 20.347], [4.686, 5.106, 20.851], [6.366, 6.502, 22.701], [9.866, 3.979, 22.511], [8.445, 1.357, 19.13], [8.116, 5.387, 22.993], [8.112, 9.266, 24.447], [0.863, 7.84, 20.114], [6.366, 3.978, 22.509], [8.053, 5.222, 20.846], [2.866, 6.502, 22.702], [3.179, 7.176, 19.794], [4.615, 5.388, 22.993], [1.114, 0.139, 22.979], [8.119, 6.827, 24.513], [10.252, 2.304, 19.391], [9.865, 1.259, 22.693], [1.126, 4.603, 17.62], [5.897, 6.857, 17.301], [6.19, 4.65, 18.66], [10.139, 5.443, 15.043], [4.613, 9.267, 24.45], [4.616, 6.826, 24.516], [2.516, 2.176, 19.525], [6.363, 9.23, 22.497], [4.614, 4.013, 24.462], [9.866, 6.505, 22.691], [4.614, 1.571, 24.507], [9.866, 9.233, 22.495], [6.366, 7.977, 24.083], [4.673, 6.21, 18.791], [1.584, 1.699, 17.089], [2.866, 9.228, 22.496], [6.533, 3.127, 17.046], [9.707, 4.051, 20.343], [6.403, 2.457, 15.116], [7.509, 4.728, 16.283], [1.114, 5.387, 22.992], [9.866, 7.975, 24.078], [1.116, 4.013, 24.464], [1.115, 1.571, 24.51], [9.854, 10.316, 18.715], [2.866, 7.976, 24.084], [2.865, 1.254, 22.691], [1.112, 10.372, 20.844], [2.623, 3.433, 16.879], [9.866, 2.721, 24.091], [6.365, 2.72, 24.089], [0.004, 7.153, 17.635], [1.167, 0.901, 18.778], [8.114, 4.013, 24.465], [8.095, 10.44, 20.78], [2.864, 3.978, 22.508], [4.599, 10.022, 20.765], [1.329, 3.387, 15.307], [4.614, 0.138, 22.977], [1.111, 6.826, 24.513], [6.365, 1.254, 22.695], [6.484, 9.08, 20.286], [3.085, 3.811, 20.456], [8.115, 1.571, 24.511], [2.7, 8.988, 20.402], [3.298, 4.684, 18.642], [4.704, 2.548, 20.69], [1.15, 4.939, 20.604], [1.114, 9.266, 24.449], [1.478, 6.315, 18.684], [8.115, 0.141, 22.978], [5.931, 7.278, 19.905], [6.506, 2.092, 18.923], [6.372, 3.662, 20.44], [2.865, 2.72, 24.087], [8.309, 8.065, 19.755], [6.1, 8.896, 16.47], [4.505, 2.564, 17.192], [10.13, 7.438, 15.615], [9.849, 3.853, 16.541], [3.045, 6.981, 17.351], [10.473, 4.04, 12.328], [9.262, 4.745, 18.554], [6.517, 6.186, 14.922], [3.405, 5.097, 15.551], [8.173, 2.681, 20.663], [6.944, 7.957, 12.921], [6.172, 9.903, 18.453], [2.757, 10.056, 18.728], [5.486, 9.522, 12.473], [1.89, 7.093, 14.919], [7.818, 6.322, 18.505], [1.58, 4.962, 14.076], [8.368, 2.176, 17.234], [4.505, 1.089, 19.004]]}, "structure_after_r2SCAN": {"cell_angstrom": [10.5, 10.5, 30.0], "elements": "O O Si O Si O O O O O Si Si O O O O O O O Si O O Si O O O O O Si O O O O Si O Si O Si O O Si O O O Si O O O Si O Si Si Si Si Si O O O O O O O O O Si Si Si Si O Si O Si Hf O O O Hf Hf O O O O O O Hf Hf O O O O O O O O O O O O O O O Hf Hf O O Hf Hf O O Hf Hf O O O Hf O O Hf Hf Hf O Hf O O O O O Hf O O Hf Hf O Hf O O O O Hf Hf O O Hf Hf O Gd O Gd Y O O O Y O O O O O Y O Y Gd O Gd", "tags": "00010011011110000011101100110101000001010110010010111111110011111000000011221221212122212111122122222211211112222122112211212112221121111212111211111111111111111111", "positions_angstrom": [[3.497, 2.172, 6.582], [4.709, 10.22, 8.909], [0.591, 2.062, 8.944], [7.456, 2.557, 9.603], [2.102, 1.363, 6.592], [1.678, 7.81, 5.484], [0.634, 2.193, 10.552], [3.52, 3.94, 12.362], [9.574, 1.588, 8.6], [8.645, 0.491, 10.8], [6.934, 3.991, 10.018], [9.415, 5.232, 11.638], [5.662, 3.853, 10.977], [1.025, 2.388, 5.927], [9.637, 4.157, 6.675], [4.038, 8.484, 6.136], [7.383, 0.137, 8.551], [5.687, 0.768, 6.742], [4.661, 8.336, 11.057], [4.756, 4.906, 11.809], [10.272, 6.025, 10.517], [10.448, 8.305, 9.217], [4.746, 1.008, 9.956], [8.92, 6.475, 12.641], [1.365, 6.654, 7.865], [8.922, 6.267, 8.296], [8.295, 7.779, 10.508], [2.293, 7.767, 10.142], [2.509, 8.99, 6.242], [4.707, 8.112, 14.622], [2.26, 10.498, 5.717], [3.456, 1.567, 10.84], [4.19, 7.248, 8.513], [8.236, 1.189, 9.419], [9.948, 6.637, 5.949], [6.011, 10.142, 7.883], [7.526, 5.428, 6.255], [3.876, 7.344, 10.118], [5.747, 3.474, 6.657], [5.708, 10.651, 14.853], [4.978, 2.168, 7.196], [9.876, 1.471, 12.835], [8.121, 4.616, 10.946], [4.911, 2.234, 8.84], [9.001, 5.64, 6.804], [9.196, 9.312, 12.653], [5.216, 6.1, 6.617], [1.629, 1.094, 8.14], [0.455, 2.453, 12.127], [0.963, 3.523, 8.304], [8.341, 7.961, 12.127], [9.449, 7.098, 9.564], [6.09, 1.487, 14.038], [3.427, 2.301, 12.292], [3.44, 7.297, 15.289], [3.958, 5.858, 10.772], [5.57, 5.588, 12.966], [1.884, 2.112, 12.798], [6.573, 4.87, 8.71], [2.074, 9.091, 7.795], [7.342, 0.809, 13.129], [5.766, 0.52, 11.073], [8.147, 8.205, 15.879], [4.627, 1.679, 13.212], [8.723, 0.407, 12.388], [6.244, 4.941, 7.103], [4.938, 7.596, 7.145], [1.471, 7.997, 8.79], [6.199, 8.6, 7.417], [1.042, 6.544, 6.266], [1.518, 5.007, 5.982], [0.704, 3.779, 6.702], [10.139, 9.528, 19.893], [4.975, 5.599, 20.378], [6.642, 6.925, 22.238], [10.142, 4.402, 22.048], [8.655, 1.769, 18.654], [8.391, 5.809, 22.53], [8.387, 9.689, 23.984], [1.169, 8.288, 19.737], [6.641, 4.4, 22.046], [8.309, 5.605, 20.44], [3.141, 6.924, 22.239], [3.468, 7.613, 19.341], [4.891, 5.81, 22.53], [1.39, 0.562, 22.516], [8.394, 7.25, 24.05], [10.481, 2.751, 18.884], [10.14, 1.681, 22.23], [1.365, 5.087, 17.209], [5.906, 7.02, 16.607], [6.492, 5.151, 18.224], [10.398, 6.026, 14.743], [4.888, 9.69, 23.987], [4.891, 7.249, 24.053], [2.719, 2.586, 19.269], [6.638, 9.653, 22.034], [4.889, 4.436, 23.999], [10.141, 6.927, 22.228], [4.889, 1.994, 24.044], [10.141, 9.656, 22.032], [6.642, 8.399, 23.62], [4.902, 6.583, 18.293], [1.976, 2.188, 16.724], [3.141, 9.65, 22.033], [6.798, 3.585, 16.624], [9.957, 4.464, 19.888], [6.578, 2.799, 14.75], [7.801, 5.134, 15.826], [1.39, 5.81, 22.528], [10.141, 8.397, 23.615], [1.392, 4.436, 24.0], [1.39, 1.993, 24.046], [10.126, 10.752, 18.27], [3.141, 8.399, 23.621], [3.14, 1.676, 22.228], [1.379, 10.806, 20.387], [2.852, 3.96, 16.412], [10.141, 3.143, 23.628], [6.64, 3.142, 23.626], [0.232, 7.638, 17.34], [1.426, 1.371, 18.371], [8.389, 4.436, 24.002], [8.412, 10.878, 20.364], [3.139, 4.4, 22.045], [4.89, 10.441, 20.312], [1.512, 3.878, 14.889], [4.889, 0.56, 22.514], [1.386, 7.248, 24.05], [6.64, 1.677, 22.232], [6.821, 9.558, 19.886], [3.352, 4.263, 20.028], [8.39, 1.994, 24.048], [2.977, 9.421, 19.949], [3.506, 5.108, 18.209], [4.983, 3.052, 20.236], [1.406, 5.38, 20.172], [1.389, 9.688, 23.986], [1.731, 6.768, 18.313], [8.39, 0.563, 22.515], [6.185, 7.934, 18.998], [6.764, 2.628, 18.48], [6.682, 4.15, 19.983], [3.14, 3.142, 23.624], [8.583, 8.452, 19.43], [6.271, 9.23, 16.39], [4.749, 3.146, 16.782], [10.371, 8.046, 15.316], [10.082, 4.338, 16.141], [3.24, 7.475, 16.912], [10.424, 4.074, 12.3], [9.488, 5.221, 18.142], [6.629, 6.528, 14.566], [3.533, 5.64, 15.102], [8.44, 3.093, 20.19], [6.959, 8.15, 12.894], [6.716, 10.579, 18.145], [3.016, 10.498, 18.289], [5.27, 9.508, 12.642], [2.07, 7.686, 14.478], [8.115, 6.844, 17.89], [1.725, 5.512, 13.644], [8.621, 2.627, 16.797], [4.747, 1.592, 18.574]]}, "run_times": ["melt and quench of 2 cells with the learned potential PET-MAD, 64 runs (164 atoms): 1,919 to 4,267 s each on 4 vCPUs (AMD EPYC, Intel Xeon).", "r²SCAN relaxation in VASP, 128 runs (164 atoms): 941 to 3,904 s each on 16 vCPUs (AMD EPYC, Intel Xeon).", "HSE06 single point in VASP, 4 runs (164 atoms): 1,253 to 2,311 s each on 16 vCPUs (AMD EPYC, Intel Xeon)."]}